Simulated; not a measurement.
{"formula": "Sc2UO6", "space_group": "P4_2/mnm", "property": "electric field gradients and quadrupole couplings", "method": {"name": "r²SCAN", "program": "dft", "known_error": "In our tests on 74 crystals, 83 quadrupole couplings of various elements lay typically 10% from the measured ones, and within 25% four times in five, though small ones can be far off."}, "notes": ["The gradients are for atoms at rest. Vzz is the tensor's principal value of largest size. A coupling is the size of eQVzz/h, for the isotope's tabulated quadrupole moment Q (Stone, IAEA, INDC(NDS)-0833, 2021). A site's number counts its element's sites in the structure's order. The gradients are calculated with harder PAW data than usual, which can change the gradients at elements other than U by about a tenth.", "Spin–orbit coupling is left out, which can move the gradients at and beside U. In our tests it moved some heavy elements' by next to nothing, and Bi's in Bi₂Se₃ by over half.", "The remaining notes are on the crystal's structure and ground state.", "Where empty 5f levels set the gap, that in r²SCAN can be far narrower than a hybrid functional's, and we haven't tested it against measurement.", "With spin–orbit coupling a gap in r²SCAN is usually too narrow, so it needn't be nearer the real one than the gap without."], "caution": "Some of these results are doubtful; see the notes after them.", "structure": {"cell": {"a": 4.857, "c": 9.815}, "sites": [["Sc", "4e", 0, 0, 0.3348], ["U", "2a", 0, 0, 0], ["O", "4f", 0.3048, 0.3048, 0], ["O", "8j", 0.3092, 0.3092, 0.3356]], "relaxed_in": "r²SCAN", "starting_structure": "a calculated one from the Alexandria database"}, "values": {"sites": {"Sc": {"Vzz_1e21_V_per_m2": -2.51, "asymmetry": 0.67, "isotope": "45Sc", "quadrupole_coupling_size_MHz": 13.3, "highest_NQR_line_MHz": 2.72}, "U": {"Vzz_1e21_V_per_m2": 53.4, "asymmetry": 0.64, "Vzz_axis": "at right angles to c"}, "O1": {"Vzz_1e21_V_per_m2": 1.84, "asymmetry": 0.46, "isotope": "17O", "quadrupole_coupling_size_MHz": 1.14, "highest_NQR_line_MHz": 0.329}, "O2": {"Vzz_1e21_V_per_m2": -1.73, "asymmetry": 0.99, "isotope": "17O", "quadrupole_coupling_size_MHz": 1.07, "highest_NQR_line_MHz": 0.284}}}, "ground_state": {"method": "r²SCAN", "program": "dft", "energy_above_hull_meV_per_atom": 0, "magnetic_order": "none"}, "notes_on_the_results": {"notes": ["Where the asymmetry is near 1, Vzz's sign and axis say little."]}, "run_times": {"this_property": ["r²SCAN single point with electric field gradients (18 atoms, 192 k-points, 800 eV cutoff): 57 s on 4 vCPUs (Intel Xeon)."]}}